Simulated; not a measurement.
{"property": "hyperfine couplings of a paramagnetic defect, as ESR and ENDOR would see them", "host": "α-quartz SiO₂", "formula": "SiO2", "defect": "C on a site of Si", "symbol": "C_Si", "charge": 1, "spin_S": "1/2", "method": "Every coupling is calculated by DFT, and not measured, in the plane-wave PAW program VASP 6.6.1 (a patched build), with the tensors as in Szász, Hornos, Marsman and Gali (Phys. Rev. B 88, 075202). Each is under its method's name: the screened hybrid HSE06; DD-PBE0, an unscreened hybrid with a share of 1/ε∞ = 0.417 of exact exchange (with ε∞ from r²SCAN in our DFT code); the meta-GGA r²SCAN; or the GGA PBEsol. With less exact exchange a trapped carrier tends to spread further. The cell has 144 sites, on r²SCAN's lattice from our DFT code, with the Γ point alone, a cutoff of 400 eV and the PAW files C, O and Si_GW. The starting structure and the spin came from an earlier search over sites, shapes and spins, in r²SCAN and HSE06 in our DFT code. HSE06 relaxed it at that spin, aiming at forces under 0.05 eV/Å. Each method was then made self-consistent at that one structure and spin, from HSE06's orbitals. The contact term includes VASP's perturbative term for the core's polarisation at C and O, which VASP finds with a GGA's potential in every method. It leaves out the frozen core's polarisation at Si. The calculation is scalar-relativistic, with no spin–orbit coupling, and so has no g shift and no orbital term. It has no vibrations either. Nuclear spins, moments and abundances are from EasySpin's table, after Stone (IAEA INDC(NDS)-0658 and 0650).", "lab_check": "For nuclei other than transition-metal guests' own, the method passed its check against 73 measured couplings of 45 centres: HSE06's median error in a coupling's size was 7%, with 65 within 30%. DD-PBE0's was 7%, r²SCAN's 10% and PBEsol's 19%. HSE06's median error in 16 measured quadrupole couplings' sizes was 8%, and 58 of 71 centres had the point group of their source's model. Signs weren't checked, and many of the measured values were read from abstracts or from others' tables. Another 8 measured centres have no finished calculation.", "known_error": "In tests in HSE06 on a few centres, the largest coupling of the atom with the most spin changed by up to 7% in a cell twice as large (5 centres, in SiC, AlN, Si₃N₄ and HfO₂), by up to 3% with a higher cutoff and finer grids (9 centres), and by under 1% when relaxed further (10). In the first two of those tests, weaker couplings changed by up to 11% and 6%. All of those were at the Γ point. For five more centres in smaller cells of InGaZnO₄, In₂O₃ and ZnO, three of them at a mean-value point, the higher cutoff and finer grids changed none by over 4%. In narrower gaps the spin reaches further, and the errors are larger: for Se⁺ in Si, in PBEsol, 512 sites on a mesh changed the nearest Si's coupling by about 20%, and a weaker one by over a factor of two. Each PAW file was tested on a few small radicals or free ions, against all-electron X2C in PySCF in the same functional, with the coupling's operator by our own code. Each isotope below has VASP's error in a for the worst test with s-like spin, and for the worst with pure p or d spin, whose a comes from polarisation alone, where there was such a test. Those errors are percentages of the all-electron HSE06 value, and a positive one lies on the side away from zero. With p or d spin, much of r²SCAN's and PBEsol's difference from HSE06 in a is this error in the core's treatment, so b and the atoms' spins compare the functionals more fairly. The field gradients weren't tested in that way. Quadrupole couplings of B, Zn, Ga, Ge and In may be somewhat off. Searching 61 defects again, with three times the random moves, found a lower state at 7 of their 183 stable charges (4%).", "definitions": "Couplings are for H = S·A·I, with the state's whole spin S, and include the sign of the isotope's magnetic moment. The isotropic part a is the contact term. The axial part b is half of the dipolar principal value of largest size, so an axial tensor has a + 2b along its axis and a − b across it. At g = 2, 28.0 MHz splits a line by 1 mT. Vzz is the electric field gradient's principal value of largest size, and η is |Vxx − Vyy|/|Vzz|. In the methods other than HSE06, b and Vzz are from the principal values whose axes lie nearest to HSE06's. An atom's spin is the net spin, in electrons, of all the space that is nearer to it than to any other atom, so a vacancy's is shared among its neighbours. The parts by angular momentum are those within its PAW sphere, which misses much of a diffuse orbital and can take in some of a neighbour's. Places are in Å from the defect's middle. They and the axes are in the Cartesian frame of the primitive cell below. A small v is a vacancy.", "structure_in_HSE06": {"in_words": "One C lies 0.70 Å from a 4-fold site of Si, with 3 O at 1.27 to 1.28 Å.", "atoms_as_element_x_y_z_spin": ["C 0.00 0.00 0.00 0.00", "O -0.53 0.74 0.89 0.00", "O -0.58 -1.11 -0.24 0.00", "O 1.03 0.33 -0.69 0.00", "O 1.42 -0.91 1.81 0.93"]}, "spin_on_all_atoms_by_element": {"HSE06": {"C": 0.0, "O": 1.0, "Si": 0.0}, "DD-PBE0": {"C": 0.0, "O": 1.0, "Si": 0.0}, "r²SCAN": {"C": 0.0, "O": 1.01, "Si": -0.01}, "PBEsol": {"C": 0.0, "O": 1.01, "Si": -0.01}}, "isotopes": {"¹³C": {"I": "1/2", "γ/2π_MHz/T": 10.708, "natural_abundance_percent": 1.07, "tests_on_radicals": {"with s-like spin": {"all_electron_a_in_HSE06_MHz": 288, "VASP's_error_percent": {"HSE06": 1, "r²SCAN": 9, "PBEsol": 5}}, "with pure p spin": {"all_electron_a_in_HSE06_MHz": 83.2, "VASP's_error_percent": {"HSE06": 5, "r²SCAN": 40, "PBEsol": 19}}, "VASP's_error_in_b_in_HSE06_percent": 3}}, "¹⁷O": {"I": "5/2", "γ/2π_MHz/T": -5.774, "Q_barn": -0.0256, "natural_abundance_percent": 0.038, "tests_on_radicals": {"with s-like spin": {"all_electron_a_in_HSE06_MHz": -275, "VASP's_error_percent": {"HSE06": 3, "r²SCAN": 15, "PBEsol": 6}}, "with pure p spin": {"all_electron_a_in_HSE06_MHz": -58.8, "VASP's_error_percent": {"HSE06": 5, "r²SCAN": 69, "PBEsol": 19}}, "VASP's_error_in_b_in_HSE06_percent": 2}}, "²⁹Si": {"I": "1/2", "γ/2π_MHz/T": -8.465, "natural_abundance_percent": 4.6832, "tests_on_radicals": {"with s-like spin": {"all_electron_a_in_HSE06_MHz": -416, "VASP's_error_percent": {"HSE06": 1, "r²SCAN": -5, "PBEsol": 2}}, "with pure p spin": {"all_electron_a_in_HSE06_MHz": -145, "VASP's_error_percent": {"HSE06": 3, "r²SCAN": -15, "PBEsol": 8}}, "VASP's_error_in_b_in_HSE06_percent": -1}}}, "about_the_shells": "No symmetry was imposed on the runs. The approximate point group has those of the crystal's operations that keep the nearby atoms within 0.07 Å (0.2 Å in a flexible network, if its bonds match), and the main spins and their couplings within 15%, in HSE06 or on a mesh if one was run. Spins and tensors are averaged over it, since the supercell and its k-point often have less symmetry than the defect. Where they split like nuclei by more than that, the group found is too low. A shell is the nuclei of one element that lie about as far from the defect's middle and whose principal values match within about 5% of the largest, by symmetry or by chance. Its values are their mean, and its place, neighbours and axis are those of one of them. Only the defect's own atoms, those with the most spin and the most strongly coupled are given, and none that lies nearly as close to the defect's image in the next cell. The values are for one frozen structure, whose spin can be gathered on fewer atoms than ESR finds. A real centre that hops or tunnels between like distortions shows their average, and one on another of the host's sites may differ.", "approximate_point_group": "C1", "shells": [{"nucleus": "¹³C", "count": 1, "role": "the defect's own", "place_Å": "0.00 0.00 0.00", "from_the_nearest_atom_with_the_most_spin_Å": 2.48, "neighbours": "3 O at 1.27 to 1.28 Å", "spin_on_each_atom": {"HSE06": -0.001, "DD-PBE0": -0.001, "r²SCAN": -0.001, "PBEsol": -0.001}, "isotropic_a_MHz": {"HSE06": 0.09, "DD-PBE0": 0.14, "r²SCAN": 0.08, "PBEsol": -0.09}, "core's_part_of_a_in_HSE06_MHz": -0.01, "axial_b_MHz": {"HSE06": 1.05, "DD-PBE0": 1.09, "r²SCAN": 1.04, "PBEsol": 0.92}, "principal_values_in_HSE06_MHz": [2.19, -1.06, -0.85], "axis_of_b_in_HSE06": "0.57 -0.37 0.73"}, {"nucleus": "¹⁷O", "count": 1, "role": "the one with the most spin in HSE06", "place_Å": "1.42 -0.91 1.81", "neighbours": "1 Si at 1.66 Å", "spin_on_each_atom": {"HSE06": 0.931, "DD-PBE0": 0.953, "r²SCAN": 0.905, "PBEsol": 0.829}, "spin_in_its_sphere_in_HSE06": {"s": 0.012, "p": 0.72}, "isotropic_a_MHz": {"HSE06": -39.0, "DD-PBE0": -49.3, "r²SCAN": -93.4, "PBEsol": -21.6}, "core's_part_of_a_in_HSE06_MHz": 113, "axial_b_MHz": {"HSE06": -135, "DD-PBE0": -137, "r²SCAN": -132, "PBEsol": -119}, "principal_values_in_HSE06_MHz": [-309, 96.8, 95.3], "axis_of_b_in_HSE06": "0.82 0.13 -0.56", "quadrupole_coupling_eQVzz/h_MHz": {"HSE06": -15.9, "DD-PBE0": -16.2, "r²SCAN": -15.5, "PBEsol": -13.8}, "η_in_HSE06": 0.47}, {"nucleus": "²⁹Si", "count": 1, "place_Å": "1.92 -2.41 2.35", "from_the_nearest_atom_with_the_most_spin_Å": 1.66, "neighbours": "4 O at 1.60 to 1.66 Å", "spin_on_each_atom": {"HSE06": -0.003, "DD-PBE0": -0.002, "r²SCAN": -0.007, "PBEsol": -0.006}, "spin_in_its_sphere_in_HSE06": {"s": -0.004, "p": -0.009, "d": 0.003}, "isotropic_a_MHz": {"HSE06": 38.9, "DD-PBE0": 40.6, "r²SCAN": 40.8, "PBEsol": 38.4}, "axial_b_MHz": {"HSE06": -0.93, "DD-PBE0": -0.76, "r²SCAN": -0.77, "PBEsol": -0.89}, "principal_values_in_HSE06_MHz": [40.0, 39.5, 37.0], "axis_of_b_in_HSE06": "-0.30 0.91 -0.30"}, {"nucleus": "¹⁷O", "count": 1, "place_Å": "0.82 -2.81 3.45", "from_the_nearest_atom_with_the_most_spin_Å": 2.58, "neighbours": "2 Si at 1.60 to 1.62 Å", "spin_on_each_atom": {"HSE06": 0.048, "DD-PBE0": 0.035, "r²SCAN": 0.064, "PBEsol": 0.093}, "spin_in_its_sphere_in_HSE06": {"s": 0.001, "p": 0.044}, "isotropic_a_MHz": {"HSE06": -2.36, "DD-PBE0": -4.17, "r²SCAN": -5.08, "PBEsol": 0.2}, "core's_part_of_a_in_HSE06_MHz": 7.51, "axial_b_MHz": {"HSE06": -9.31, "DD-PBE0": -7.18, "r²SCAN": -12.0, "PBEsol": -15.8}, "principal_values_in_HSE06_MHz": [-21.0, 6.97, 6.94], "axis_of_b_in_HSE06": "-0.09 0.86 -0.50", "quadrupole_coupling_eQVzz/h_MHz": {"HSE06": -5.31, "DD-PBE0": -5.52, "r²SCAN": -4.93, "PBEsol": -4.64}, "η_in_HSE06": 0.44}, {"nucleus": "²⁹Si", "count": 1, "place_Å": "-0.64 -2.57 4.09", "from_the_nearest_atom_with_the_most_spin_Å": 3.49, "neighbours": "4 O at 1.61 to 1.62 Å", "spin_on_each_atom": {"HSE06": 0.0, "DD-PBE0": 0.0, "r²SCAN": 0.0, "PBEsol": 0.0}, "isotropic_a_MHz": {"HSE06": 1.76, "DD-PBE0": 1.56, "r²SCAN": 2.46, "PBEsol": 2.94}, "axial_b_MHz": {"HSE06": -0.46, "DD-PBE0": -0.42, "r²SCAN": -0.5, "PBEsol": -0.59}, "principal_values_in_HSE06_MHz": [2.27, 2.16, 0.84], "axis_of_b_in_HSE06": "-0.59 -0.48 0.65"}, {"nucleus": "²⁹Si", "count": 1, "place_Å": "4.38 -2.64 4.17", "from_the_nearest_atom_with_the_most_spin_Å": 4.15, "neighbours": "4 O at 1.61 to 1.62 Å", "spin_on_each_atom": {"HSE06": 0.0, "DD-PBE0": 0.0, "r²SCAN": 0.0, "PBEsol": 0.0}, "isotropic_a_MHz": {"HSE06": -0.81, "DD-PBE0": -0.69, "r²SCAN": -0.81, "PBEsol": -0.36}, "axial_b_MHz": {"HSE06": -0.35, "DD-PBE0": -0.32, "r²SCAN": -0.36, "PBEsol": -0.36}, "principal_values_in_HSE06_MHz": [-1.5, -0.46, -0.45], "axis_of_b_in_HSE06": "0.76 -0.26 0.60"}, {"nucleus": "²⁹Si", "count": 1, "place_Å": "2.85 -4.60 0.47", "from_the_nearest_atom_with_the_most_spin_Å": 4.18, "neighbours": "4 O at 1.61 to 1.62 Å", "spin_on_each_atom": {"HSE06": 0.0, "DD-PBE0": 0.0, "r²SCAN": 0.0, "PBEsol": 0.0}, "isotropic_a_MHz": {"HSE06": 1.11, "DD-PBE0": 1.07, "r²SCAN": 1.43, "PBEsol": 1.59}, "axial_b_MHz": {"HSE06": -0.17, "DD-PBE0": -0.17, "r²SCAN": -0.16, "PBEsol": -0.17}, "principal_values_in_HSE06_MHz": [1.3, 1.27, 0.78], "axis_of_b_in_HSE06": "-0.28 0.91 0.30"}], "agreement_between_methods": {"about": "Each is against HSE06. The overlap is 1 − Σ|s − s′|/Σ(|s| + |s′|) over all atoms, and is 1 where their spins are the same. The counts and the mean are over the shells above that have a principal value of 5 MHz or more in HSE06, and the mean is of the changes' sizes, in the principal value whose axis lies nearest to that of HSE06's largest.", "DD-PBE0": {"overlap_of_the_atoms'_spins": 0.98, "shells_with_the_same_sign_of_a": "3 of 3", "same_strongest_shell": true, "mean_change_in_the_largest_principal_value_percent": 7}, "r²SCAN": {"overlap_of_the_atoms'_spins": 0.97, "shells_with_the_same_sign_of_a": "3 of 3", "same_strongest_shell": true, "mean_change_in_the_largest_principal_value_percent": 20}, "PBEsol": {"overlap_of_the_atoms'_spins": 0.9, "shells_with_the_same_sign_of_a": "2 of 3", "same_strongest_shell": true, "mean_change_in_the_largest_principal_value_percent": 22}}, "host_crystal": {"space_group": "P3_221", "primitive_cell_Å": ["4.9192 0.0000 0.0000", "-2.4596 4.2602 0.0000", "0.0000 0.0000 5.4160"], "supercell_matrix": [[-2, 1, 0], [-2, -3, 0], [2, 1, 2]], "nearest_image_Å": 13}, "run_times": ["a rough start in PBEsol or PBEsol+U, an HSE06 relaxation, and the couplings in HSE06 and then in the three other methods, in VASP (144 atoms): 7,786 s on 16 vCPUs (AMD EPYC)."]}